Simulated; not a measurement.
{"formula": "CaMgAu4", "space_group": "P6/mmm", "property": "electric field gradients and quadrupole couplings", "method": {"name": "r²SCAN", "program": "dft", "known_error": "These runs use's own PAW data, which differ from the ground state's."}, "notes": ["The gradients are for atoms at rest. Vzz is the tensor's principal value of largest size. A coupling is the size of eQVzz/h, for the isotope's tabulated quadrupole moment Q (Stone, IAEA, INDC(NDS)-0833, 2021).", "Spin–orbit coupling is left out, which can move the gradients at and beside Au. In our tests it moved some heavy elements' by next to nothing, and Bi's in Bi₂Se₃ by over half."], "caution": "Some of these results are doubtful; see the notes after them.", "structure": {"cell": {"a": 4.646, "c": 6.659}, "sites": [["Ca", "1a", 0, 0, 0], ["Mg", "1b", 0, 0, 0.5], ["Au", "4h", "1/3", "2/3", 0.2762]], "relaxed_in": "r²SCAN", "starting_structure": "a calculated one from the Alexandria database"}, "values": {"sites": {"Ca": {"Vzz_1e21_V_per_m2": -0.53, "asymmetry": 0.0, "isotope": "43Ca", "quadrupole_coupling_size_MHz": 0.527, "highest_NQR_line_MHz": 0.113}, "Mg": {"Vzz_1e21_V_per_m2": null}, "Au": {"Vzz_1e21_V_per_m2": 20.6, "asymmetry": 0.0, "Vzz_axis": "along c (towards a neighbouring Au)", "isotope": "197Au", "quadrupole_coupling_size_MHz": 272, "highest_NQR_line_MHz": 136}}}, "ground_state": {"method": "r²SCAN", "program": "dft", "energy_above_hull_meV_per_atom": 82, "magnetic_order": "none"}, "notes_on_the_results": {"notes": ["In 10²¹ V/m², Vzz comes out as +0.21 (asymmetry 0.00) at Mg. That isn't given as a value, since it changes much with the k-points.", "By Löwdin's projections in the DFT code, Au's d orbitals hold 9.78 electrons, and dxy + dx²−y² − (dxz + dyz)/2 − dz² is −0.04, with z along the axis of Vzz. These counts move charge from anions to cations, so they compare only between sites with like neighbours, and to about 0.03 electron. A positive imbalance makes Vzz more positive, but uneven p orbitals, which aren't counted, often outweigh it.", "The gradient at Au is less sure than the known error says. Those of linear gold(I) were 11 to 38% too small, and those of square-planar gold(III) up to 1.9 mm/s off, most of all where the measured one is near zero.", "At Ca, a coarser mesh of k-points may change the gradient by up to a quarter, or by 0.04 × 10²¹ V/m² where it is small."]}, "run_times": {"this_property": ["r²SCAN single point with electric field gradients (6 atoms, 3,900 k-points): 82 s on 4 vCPUs (Intel Xeon).", "r²SCAN single point with electric field gradients on a coarser k-mesh as a check (6 atoms, 1,960 k-points): 24 s on 4 vCPUs (Intel Xeon).", "r²SCAN single point (6 atoms, 968 k-points): 42 s on 4 vCPUs (Intel Xeon).", "Together these used 9.9 vCPU-minutes."]}}